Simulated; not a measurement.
{"series": "on α-cristobalite SiO₂(101) with 4.9 single silanols per nm²: first SbL₃ binds at O–H and loses L as HL; and in this step the radical H takes a hydrogen from the grafted group's L", "what_changes": "the ligand L", "about": "These values are gathered from the members' own records, and the series may have further members that aren't given here. A pair of members is compared in the methods that have both. The methods disagree on it if two put it in opposite orders, each by more than any stated margin, and it's otherwise too close to tell if one is within that margin. Signs are counted likewise. A percentage is null where the mean size is within the margin. Agreement between methods doesn't show that they're right.", "quantities": [{"quantity": "the barrier from the lowest earlier minimum on the surface to the saddle, in eV", "methods_and_checks": ["Plane-wave PAW DFT on slabs in the DFT code, with no zero-point terms. A learned potential proposed the structures, r²SCAN+rVV10 converged them, and any other method is a single point on those. This sort of step hasn't been checked against measurements. Where 17 of our saddles' energies from the gas were set against experiments, mostly for small molecules on silicon and metals, r²SCAN+rVV10 was off by 0.38 eV on average (70% of their mean size), and too low in 16. On the same structures the error was 0.30 eV (55%) in rev-vdW-DF2, 0.28 eV (51%) in RPBE. RPBE has no dispersion term, so can put a state that dispersion binds, as it does a large adsorbed molecule, far too high. The methods' agreement is therefore also counted without it."], "members": [{"member": "NMe₂", "note": "Its radical was aimed by rule, with no wider search.", "r²SCAN+rVV10": 0.01, "HSE06-D3(BJ)": 0.03, "rev-vdW-DF2": -0.04, "RPBE": -0.03, "ωB97M-V": 0.08}, {"member": "OEt", "note": "Its radical was aimed by rule, with no wider search.", "r²SCAN+rVV10": 0.02, "HSE06-D3(BJ)": 0.07, "rev-vdW-DF2": -0.04, "RPBE": -0.02}]}, {"quantity": "the largest rise on the whole way from the reactants to the products, any desorption included, in eV", "methods_and_checks": ["Plane-wave PAW DFT on slabs in the DFT code, with no zero-point terms. A learned potential proposed the structures, r²SCAN+rVV10 converged them, and any other method is a single point on those. This sort of step hasn't been checked against measurements. Where 17 of our saddles' energies from the gas were set against experiments, mostly for small molecules on silicon and metals, r²SCAN+rVV10 was off by 0.38 eV on average (70% of their mean size), and too low in 16. On the same structures the error was 0.30 eV (55%) in rev-vdW-DF2, 0.28 eV (51%) in RPBE. RPBE has no dispersion term, so can put a state that dispersion binds, as it does a large adsorbed molecule, far too high. The methods' agreement is therefore also counted without it."], "members": [{"member": "NMe₂", "note": "Its radical was aimed by rule, with no wider search.", "r²SCAN+rVV10": 0.05, "HSE06-D3(BJ)": 0.09, "rev-vdW-DF2": 0.05, "RPBE": 0.06, "ωB97M-V": 0.25}, {"member": "OEt", "note": "Its radical was aimed by rule, with no wider search.", "r²SCAN+rVV10": 0.06, "HSE06-D3(BJ)": 0.11, "rev-vdW-DF2": 0.06, "RPBE": 0.07, "ωB97M-V": 0.27}], "agreement": {"margin": 0.03, "all methods but RPBE": {"on_each_member's_sign": {"agree": 2, "disagree": 0}, "on_each_pair's_order": {"agree": 0, "disagree": 0, "too_close_to_tell": 1}}, "all methods": {"on_each_member's_sign": {"agree": 2, "disagree": 0}, "on_each_pair's_order": {"agree": 0, "disagree": 0, "too_close_to_tell": 1}}, "HSE06-D3(BJ) against r²SCAN+rVV10": {"on_each_member's_sign": {"agree": 2, "disagree": 0}, "on_each_pair's_order": {"agree": 0, "disagree": 0, "too_close_to_tell": 1}, "mean_difference": 0.045, "mean_absolute_difference_as_percent_of_the_mean_size": 81.8, "mean_absolute_difference_in_changes_between_members_as_percent_of_their_mean_size": null}, "rev-vdW-DF2 against r²SCAN+rVV10": {"on_each_member's_sign": {"agree": 2, "disagree": 0}, "on_each_pair's_order": {"agree": 0, "disagree": 0, "too_close_to_tell": 1}, "mean_difference": 0.0, "mean_absolute_difference_as_percent_of_the_mean_size": 0.0, "mean_absolute_difference_in_changes_between_members_as_percent_of_their_mean_size": null}, "ωB97M-V against r²SCAN+rVV10": {"on_each_member's_sign": {"agree": 2, "disagree": 0}, "on_each_pair's_order": {"agree": 0, "disagree": 0, "too_close_to_tell": 1}, "mean_difference": 0.205, "mean_absolute_difference_as_percent_of_the_mean_size": 372.7, "mean_absolute_difference_in_changes_between_members_as_percent_of_their_mean_size": null}, "RPBE against r²SCAN+rVV10": {"on_each_member's_sign": {"agree": 2, "disagree": 0}, "on_each_pair's_order": {"agree": 0, "disagree": 0, "too_close_to_tell": 1}, "mean_difference": 0.01, "mean_absolute_difference_as_percent_of_the_mean_size": 18.2, "mean_absolute_difference_in_changes_between_members_as_percent_of_their_mean_size": null}}}, {"quantity": "the saddle's energy from the gas, in eV", "methods_and_checks": ["Plane-wave PAW DFT on slabs in the DFT code, with no zero-point terms. A learned potential proposed the structures, r²SCAN+rVV10 converged them, and any other method is a single point on those. This sort of step hasn't been checked against measurements. Where 17 of our saddles' energies from the gas were set against experiments, mostly for small molecules on silicon and metals, r²SCAN+rVV10 was off by 0.38 eV on average (70% of their mean size), and too low in 16. On the same structures the error was 0.30 eV (55%) in rev-vdW-DF2, 0.28 eV (51%) in RPBE. RPBE has no dispersion term, so can put a state that dispersion binds, as it does a large adsorbed molecule, far too high. The methods' agreement is therefore also counted without it."], "members": [{"member": "NMe₂", "note": "Its radical was aimed by rule, with no wider search.", "r²SCAN+rVV10": -0.08, "HSE06-D3(BJ)": 0.09, "rev-vdW-DF2": -0.17, "RPBE": 0.03, "ωB97M-V": 0.25}, {"member": "OEt", "note": "Its radical was aimed by rule, with no wider search.", "r²SCAN+rVV10": -0.05, "HSE06-D3(BJ)": 0.11, "rev-vdW-DF2": -0.12, "RPBE": 0.05, "ωB97M-V": 0.27}], "agreement": {"margin": 0.03, "all methods but RPBE": {"on_each_member's_sign": {"agree": 0, "disagree": 2}, "on_each_pair's_order": {"agree": 0, "disagree": 0, "too_close_to_tell": 1}}, "all methods": {"on_each_member's_sign": {"agree": 0, "disagree": 2}, "on_each_pair's_order": {"agree": 0, "disagree": 0, "too_close_to_tell": 1}}, "HSE06-D3(BJ) against r²SCAN+rVV10": {"on_each_member's_sign": {"agree": 0, "disagree": 2}, "on_each_pair's_order": {"agree": 0, "disagree": 0, "too_close_to_tell": 1}, "mean_difference": 0.165, "mean_absolute_difference_as_percent_of_the_mean_size": 253.8, "mean_absolute_difference_in_changes_between_members_as_percent_of_their_mean_size": null}, "rev-vdW-DF2 against r²SCAN+rVV10": {"on_each_member's_sign": {"agree": 2, "disagree": 0}, "on_each_pair's_order": {"agree": 0, "disagree": 0, "too_close_to_tell": 1}, "mean_difference": -0.08, "mean_absolute_difference_as_percent_of_the_mean_size": 123.1, "mean_absolute_difference_in_changes_between_members_as_percent_of_their_mean_size": null}, "ωB97M-V against r²SCAN+rVV10": {"on_each_member's_sign": {"agree": 0, "disagree": 2}, "on_each_pair's_order": {"agree": 0, "disagree": 0, "too_close_to_tell": 1}, "mean_difference": 0.325, "mean_absolute_difference_as_percent_of_the_mean_size": 500.0, "mean_absolute_difference_in_changes_between_members_as_percent_of_their_mean_size": null}, "RPBE against r²SCAN+rVV10": {"on_each_member's_sign": {"agree": 0, "disagree": 1, "too_close_to_tell": 1}, "on_each_pair's_order": {"agree": 0, "disagree": 0, "too_close_to_tell": 1}, "mean_difference": 0.105, "mean_absolute_difference_as_percent_of_the_mean_size": 161.5, "mean_absolute_difference_in_changes_between_members_as_percent_of_their_mean_size": null}}}, {"quantity": "the adsorption energy, in eV", "methods_and_checks": ["Plane-wave PAW DFT on slabs in the DFT code, with no zero-point terms. A learned potential proposed the structures, r²SCAN+rVV10 converged them, and any other method is a single point on those. This sort of step hasn't been checked against measurements. Where 17 of our saddles' energies from the gas were set against experiments, mostly for small molecules on silicon and metals, r²SCAN+rVV10 was off by 0.38 eV on average (70% of their mean size), and too low in 16. On the same structures the error was 0.30 eV (55%) in rev-vdW-DF2, 0.28 eV (51%) in RPBE. RPBE has no dispersion term, so can put a state that dispersion binds, as it does a large adsorbed molecule, far too high. The methods' agreement is therefore also counted without it."], "members": [{"member": "NMe₂", "note": "Its radical was aimed by rule, with no wider search.", "r²SCAN+rVV10": -0.09, "HSE06-D3(BJ)": 0.05, "RPBE": 0.06, "ωB97M-V": 0.17}, {"member": "OEt", "note": "Its radical was aimed by rule, with no wider search.", "r²SCAN+rVV10": -0.07, "HSE06-D3(BJ)": 0.05, "rev-vdW-DF2": -0.08, "RPBE": 0.07, "ωB97M-V": 0.14}]}, {"quantity": "the reaction energy, in eV", "methods_and_checks": ["Plane-wave PAW DFT on slabs in the DFT code, with no zero-point terms. A learned potential proposed the structures, r²SCAN+rVV10 converged them, and any other method is a single point on those. This sort of step hasn't been checked against measurements. Where 17 of our saddles' energies from the gas were set against experiments, mostly for small molecules on silicon and metals, r²SCAN+rVV10 was off by 0.38 eV on average (70% of their mean size), and too low in 16. On the same structures the error was 0.30 eV (55%) in rev-vdW-DF2, 0.28 eV (51%) in RPBE. RPBE has no dispersion term, so can put a state that dispersion binds, as it does a large adsorbed molecule, far too high. The methods' agreement is therefore also counted without it."], "members": [{"member": "NMe₂", "note": "Its radical was aimed by rule, with no wider search.", "r²SCAN+rVV10": -0.67, "HSE06-D3(BJ)": -0.46, "rev-vdW-DF2": -0.79, "RPBE": -0.74, "ωB97M-V": -0.46}, {"member": "OEt", "note": "Its radical was aimed by rule, with no wider search.", "r²SCAN+rVV10": -0.5, "HSE06-D3(BJ)": -0.31, "rev-vdW-DF2": -0.57, "RPBE": -0.56, "ωB97M-V": -0.29}], "agreement": {"margin": 0.03, "all methods but RPBE": {"on_each_member's_sign": {"agree": 2, "disagree": 0}, "on_each_pair's_order": {"agree": 1, "disagree": 0}}, "all methods": {"on_each_member's_sign": {"agree": 2, "disagree": 0}, "on_each_pair's_order": {"agree": 1, "disagree": 0}}, "HSE06-D3(BJ) against r²SCAN+rVV10": {"on_each_member's_sign": {"agree": 2, "disagree": 0}, "on_each_pair's_order": {"agree": 1, "disagree": 0}, "mean_difference": 0.2, "mean_absolute_difference_as_percent_of_the_mean_size": 34.2, "mean_absolute_difference_in_changes_between_members_as_percent_of_their_mean_size": 11.8}, "rev-vdW-DF2 against r²SCAN+rVV10": {"on_each_member's_sign": {"agree": 2, "disagree": 0}, "on_each_pair's_order": {"agree": 1, "disagree": 0}, "mean_difference": -0.095, "mean_absolute_difference_as_percent_of_the_mean_size": 16.2, "mean_absolute_difference_in_changes_between_members_as_percent_of_their_mean_size": 29.4}, "ωB97M-V against r²SCAN+rVV10": {"on_each_member's_sign": {"agree": 2, "disagree": 0}, "on_each_pair's_order": {"agree": 1, "disagree": 0}, "mean_difference": 0.21, "mean_absolute_difference_as_percent_of_the_mean_size": 35.9, "mean_absolute_difference_in_changes_between_members_as_percent_of_their_mean_size": 0.0}, "RPBE against r²SCAN+rVV10": {"on_each_member's_sign": {"agree": 2, "disagree": 0}, "on_each_pair's_order": {"agree": 1, "disagree": 0}, "mean_difference": -0.065, "mean_absolute_difference_as_percent_of_the_mean_size": 11.1, "mean_absolute_difference_in_changes_between_members_as_percent_of_their_mean_size": 5.9}}}]}